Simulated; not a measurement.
{"formula": "Ni15AlGe4", "space_group": "P4/mmm", "property": "electric field gradients and quadrupole couplings", "method": {"name": "r²SCAN", "program": "our DFT code", "known_error": "In our tests on 74 crystals, none a known magnet or with a U, 83 quadrupole couplings lay typically 10% from the measured ones, but small ones can be far off, and in four salts with nearly degenerate d orbitals Fe's Mössbauer splittings were mostly 1.6 to 3 times too large."}, "notes": ["The gradients are for atoms at rest. Vzz is the tensor's principal value of largest size. A coupling is the size of eQVzz/h, for the isotope's tabulated quadrupole moment Q (Stone, IAEA, INDC(NDS)-0833, 2021). A site's number counts its element's sites in the structure's order.", "The gradients are those of the magnetic state, whose order, uneven filling of the orbitals or slight distortion can give a site a gradient or an asymmetry that the structure's symmetry forbids. Where it makes a site's atoms differ, the largest is given. An NQR line leaves out the hyperfine field of that order, which would split it."], "caution": "Some of these results are doubtful; see the notes after them.", "values": {"sites": {"Ni1": {"Vzz_1e21_V_per_m2": -1.38, "asymmetry": 0.0, "isotope": "61Ni", "quadrupole_coupling_size_MHz": 5.4, "highest_NQR_line_MHz": 2.7}, "Ni2": {"Vzz_1e21_V_per_m2": -4.86, "asymmetry": 0.05, "isotope": "61Ni", "quadrupole_coupling_size_MHz": 19.0, "highest_NQR_line_MHz": 9.52}, "Ni3": {"Vzz_1e21_V_per_m2": -4.6, "asymmetry": 0.0, "isotope": "61Ni", "quadrupole_coupling_size_MHz": 18.0, "highest_NQR_line_MHz": 9.01}, "Ni4": {"Vzz_1e21_V_per_m2": -4.95, "asymmetry": 0.0, "isotope": "61Ni", "quadrupole_coupling_size_MHz": 19.4, "highest_NQR_line_MHz": 9.7}, "Ni5": {"Vzz_1e21_V_per_m2": -3.02, "asymmetry": 0.01, "isotope": "61Ni", "quadrupole_coupling_size_MHz": 11.8, "highest_NQR_line_MHz": 5.92}, "Ni6": {"Vzz_1e21_V_per_m2": -4.78, "asymmetry": 0.02, "isotope": "61Ni", "quadrupole_coupling_size_MHz": 18.7, "highest_NQR_line_MHz": 9.36}, "Al": {"Vzz_1e21_V_per_m2": -0.05, "asymmetry": 0.0, "Vzz_axis": "along c", "isotope": "27Al", "quadrupole_coupling_size_MHz": 0.189, "highest_NQR_line_MHz": 0.057}, "Ge1": {"Vzz_1e21_V_per_m2": 0.32, "asymmetry": 0.0, "isotope": "73Ge", "quadrupole_coupling_size_MHz": 1.52, "highest_NQR_line_MHz": 0.253}, "Ge2": {"Vzz_1e21_V_per_m2": 0.06, "asymmetry": 0.0, "isotope": "73Ge", "quadrupole_coupling_size_MHz": 0.294, "highest_NQR_line_MHz": 0.049}}}, "structure": {"cell": {"a": 3.531, "c": 17.667}, "sites": [["Ni", "1a", 0, 0, 0], ["Ni", "2e", 0, 0.5, 0.5], ["Ni", "2g", 0, 0, 0.2005], ["Ni", "2g", 0, 0, 0.4], ["Ni", "4i", 0, 0.5, 0.0999], ["Ni", "4i", 0, 0.5, 0.2999], ["Al", "1c", 0.5, 0.5, 0], ["Ge", "2h", 0.5, 0.5, 0.1989], ["Ge", "2h", 0.5, 0.5, 0.3998]], "relaxed_in": "r²SCAN", "starting_structure": "a calculated one from the Alexandria database"}, "ground_state": {"method": "r²SCAN", "program": "our DFT code", "energy_above_hull_meV_per_atom": 0, "magnetic_order": "ferromagnetic", "kind_of_order_is_decided_in_this_method": false}, "notes_on_the_results": {"notes": ["By Löwdin's projections, Al's p orbital along the axis of Vzz holds 0.84 electrons, and the two across it 0.84 each on average. These counts move charge from anions to cations, so they compare only between sites with like neighbours, and to about 0.03 electron. In our tests an imbalance of under 0.2 electron followed the gradient poorly.", "The gradient at Ni1, Ni2, Ni3, Ni4, Ni5 and Ni6 is less sure than the known error says. In our repeats of gradients over 0.3 × 10²¹ V/m² that passed our other checks, our DFT code's and VASP's sizes differed by over a quarter at 17 of 48 sites of Ni and 12 of 44 of Ir, against 4% of all others.", "At Ni1, Ni2, Ni3, Ni4, Ni5, Ni6, Ge1 and Ge2, a coarser mesh of k-points may change the gradient by up to a quarter, or by 0.04 × 10²¹ V/m² where it is small.", "The remaining notes are on the crystal's structure and ground state.", "The magnetic order is undecided, since the lowest states are too close to rank with confidence. DFT often gives a metal weak moments that the real one lacks, so this one's may not be real."]}, "run_times": {"this_property": ["Our DFT code, r²SCAN single point with electric field gradients, 2 runs (20 atoms, spin-polarised): 2.0 min (392 k-points) and 3.1 min (900 k-points) on 16 vCPUs (Intel Xeon).", "Our DFT code, r²SCAN single point (20 atoms, 968 k-points, spin-polarised): 4.7 min on 16 vCPUs (Intel Xeon).", "Together these used 2.6 vCPU-hours."]}}